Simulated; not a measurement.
{"series": "Films of CoSi2 (fluorite) with diffuse faces", "what_changes": "the face and the current's direction", "about": "These values are gathered from the members' own records, and the series may have further members that aren't given here. A pair of members is compared in the methods that have both. The methods disagree on it if two put it in opposite orders, each by more than any stated margin, and it's otherwise too close to tell if one is within that margin. Signs are counted likewise. A percentage is null where the mean size is within the margin. Agreement between methods doesn't show that they're right.", "quantities": [{"quantity": "the resistivity at 10 nm and 295 K, in µΩ cm", "methods_and_checks": ["Plane-wave PAW DFT, on perfect crystals, each at its functional's own 0 K lattice. Each film or square line is a flawless single crystal at 295 K, with the bulk's bands, and with walls that are assumed to scatter every electron diffusely. Grain boundaries, liners, surface states and confinement are left out, so the narrowest widths only show that model's limit. It's solved in the relaxation-time approximation, in which each state takes the transport time of the nearest patch of the Fermi surface in the bulk's full Boltzmann solution for scattering by phonons. A mean is over 192 evenly spread orientations, as for long grains in series. This model passed its lab check on elemental metals' films. With diffuse faces the main method differed from 16 measured rises in resistivity of thin single-crystal films, of 6 elemental metals and nearly all from one laboratory, by 39% on average (12 too low), where our limit for passing is 50%, and gave about half of the one magnet's. It differed from 12 less certain values by a factor of 1.5 on average. An earlier study of this model missed a stricter limit on more films. Lines are unchecked. No compound has a firm check. The indices count a conventional cell whose a, b and c are 5.32, 5.32 and 5.32 Å."], "members": [{"member": "(001), with the current along [110]", "r²SCAN": 13.0, "PBEsol": 13.3, "RPBE": 15.1}, {"member": "(001), with the current at right angles to [110]", "r²SCAN": 13.0, "PBEsol": 13.3, "RPBE": 15.1}, {"member": "(110), with the current along [1-10]", "r²SCAN": 13.2, "PBEsol": 13.1, "RPBE": 14.8}, {"member": "(110), with the current at right angles to [1-10]", "r²SCAN": 12.6, "PBEsol": 12.8, "RPBE": 14.5}, {"member": "(111), with the current along [10-1]", "r²SCAN": 13.8, "PBEsol": 13.9, "RPBE": 15.5}, {"member": "(111), with the current at right angles to [10-1]", "r²SCAN": 13.8, "PBEsol": 13.9, "RPBE": 15.5}], "agreement": {"margin": 0.1, "all methods": {"on_each_member's_sign": {"agree": 6, "disagree": 0}, "on_each_pair's_order": {"agree": 11, "disagree": 2, "too_close_to_tell": 2}}, "PBEsol against r²SCAN": {"on_each_member's_sign": {"agree": 6, "disagree": 0}, "on_each_pair's_order": {"agree": 11, "disagree": 2, "too_close_to_tell": 2}, "mean_difference": 0.15, "mean_absolute_difference_as_percent_of_the_mean_size": 1.4, "mean_absolute_difference_in_changes_between_members_as_percent_of_their_mean_size": 31.4}, "RPBE against r²SCAN": {"on_each_member's_sign": {"agree": 6, "disagree": 0}, "on_each_pair's_order": {"agree": 11, "disagree": 2, "too_close_to_tell": 2}, "mean_difference": 1.85, "mean_absolute_difference_as_percent_of_the_mean_size": 14.0, "mean_absolute_difference_in_changes_between_members_as_percent_of_their_mean_size": 45.3}}}]}